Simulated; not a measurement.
{"formula": "MnTa2(P2O7)3", "space_group": "P2_1/c", "property": "Bader charges", "method": {"name": "r²SCAN+U (U = 1.7 eV on Mn), with Bader's analysis of the density", "program": "our DFT code", "known_error": "In our tests on over 100 crystals, our DFT code's and VASP's mean charges of an element differed by 0.01 e in the median, and by about 0.3 e at most, in perchlorates, where our DFT code's match a calculation with all the electrons."}, "notes": ["Sites are numbered by element in the order of the structure's list, and are given only where an element's atoms differ by 0.05 e or more.", "A Bader charge is not an oxidation state: in a salt it's usually smaller, and in an alloy it also counts how the atoms share the space.", "Our own script averages the atoms' charges, and gives any maximum of the density on a bond between two like atoms of a non-metal or metalloid to those atoms.", "The values leave out spin–orbit coupling.", "The remaining notes are on the crystal's structure and ground state.", "In our tests on oxides of divalent Mn or Ni, the gap in r²SCAN with a U was mostly too narrow, by up to 1.8 eV.", "With spin–orbit coupling a gap in r²SCAN+U is usually too narrow, so it needn't be nearer the real one than the gap without.", "r²SCAN+U can choose the wrong magnetic order, or give one to a crystal that really has none."], "caution": "The crystal's structure or ground state is in some doubt; see the notes after the results.", "values": {"mean_charges_e": {"Mn": 1.67, "Ta": 3.18, "P": 3.91, "O": -1.5}, "charges_of_unlike_sites_e": {"O1": -1.63, "O2": -1.45, "O3": -1.53, "O4": -1.53, "O5": -1.46, "O6": -1.45, "O7": -1.53, "O8": -1.46, "O9": -1.46, "O10": -1.46, "O11": -1.6}, "mean_basin_volumes_Å3": {"Mn": 9.7, "Ta": 8.9, "P": 2.8, "O": 16.6}}, "structure": {"cell": {"a": 6.611, "b": 7.967, "c": 16.792, "beta": 112.7}, "sites": [["Mn", "2a", 0, 0, 0], ["Ta", "4e", 0.2961, 0.0217, 0.3335], ["P", "4e", 0.1835, 0.6023, 0.3372], ["P", "4e", 0.2081, 0.111, 0.5175], ["P", "4e", 0.4546, 0.6103, 0.6696], ["O", "2c", 0, 0, 0.5], ["O", "4e", 0.0025, 0.5732, 0.2465], ["O", "4e", 0.1515, 0.5036, 0.4054], ["O", "4e", 0.1814, 0.2224, 0.0499], ["O", "4e", 0.2078, 0.7067, 0.8533], ["O", "4e", 0.2321, 0.1096, 0.4296], ["O", "4e", 0.2778, 0.636, 0.5844], ["O", "4e", 0.3736, 0.5799, 0.7428], ["O", "4e", 0.3805, 0.2428, 0.304], ["O", "4e", 0.4016, 0.0128, 0.5827], ["O", "4e", 0.4037, 0.5543, 0.3251]], "relaxed_in": "r²SCAN+U (U = 1.7 eV on Mn)", "starting_structure": "a calculated one from the Materials Project"}, "ground_state": {"method": "r²SCAN+U", "program": "our DFT code", "energy_above_hull_meV_per_atom": 0, "magnetic_order": "ferromagnetic", "kind_of_order_is_decided_in_this_method": false}, "notes_on_the_results": {"notes": ["The basins leave out 4% of the cell, where the density is under 0.001 electrons per bohr³.", "The remaining notes are on the crystal's structure and ground state.", "The magnetic order is undecided, since the lowest states are too close to rank with confidence.", "The ground state's band edges weren't searched for again with spin–orbit coupling, so its gap with that may be too wide."]}, "run_times": {"this_property": ["Our DFT code, r²SCAN+U single point with Bader charges (60 atoms, 48 k-points, spin-polarised): 2.4 min on 16 vCPUs (AMD EPYC)."]}}